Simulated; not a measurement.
{"formula": "Y2RhZn", "space_group": "Amm2", "property": "optical response and colour of a metal", "method": {"name": "r²SCAN", "program": "dft", "known_error": "In our tests on 21 metals, its reflectance near 633 nm missed the measured one by 4 percentage points in the median, but by 19 to 28 in copper, TiN and AuAl₂, and in an earlier test by 38 in VN."}, "notes": ["The spectrum is that of independent particles, without local fields or spin–orbit coupling. The free electrons' damping isn't calculated, but taken as 0.1 eV. The transitions between bands are smeared by 0.1 eV, and their lifetimes, which would smooth peaks and dips, are left out.", "A reflectance is a flat surface's at normal incidence, and the colour is that of its mirror reflection in daylight. They and ε are means over polarisations. The film is free-standing and has that mean ε, and the sunlight is AM1.5G. The sphere is far smaller than the wavelength, and a value for a range is a mean over photon energy.", "The lowest plasmon is taken as the first energy at which ε₁ rises through zero with an ε₂ under 2, or under 5 if that zero is sharp. The strongest peak of energy loss can lie far higher. Over 8 eV ε₁ often grazes zero, so the plasmon can be many eV wide, and another zero could have counted. Its energy hasn't been tested against measurement."], "structure": {"cell": {"a": 4.332, "b": 3.866, "c": 10.635}, "sites": [["Y", "2a", 0, 0, 0], ["Y", "2b", 0.5, 0, 0.2788], ["Rh", "2a", 0, 0, 0.7124], ["Zn", "2b", 0.5, 0, 0.5688]], "relaxed_in": "r²SCAN", "starting_structure": "a calculated one from the Alexandria database"}, "values": {"unscreened_plasma_energy_of_free_electrons_eV": 3.34, "least_unscreened_plasma_energy_over_polarisations_eV": 2.82, "polarisation_of_plasmon_and_onset": "along b", "lowest_plasmon_eV": 13.02, "interband_onset_eV": null, "reflectance_percent": {"450 nm": 51, "550 nm": 55, "633 nm": 56, "650 nm": 57}, "permittivity_at_633_nm": {"ε1": -4.2, "ε2": 16}, "interband_ε2": {"0.5 eV": 76, "0.75 eV": 62, "1 eV": 50, "1.25 eV": 36, "1.5 eV": 20, "2 eV": 16, "3 eV": 12, "5 eV": 4.7}, "plasmonic_quality_−ε1/ε2_at_633_nm": 0.26, "colour_CIELAB": {"L*": 79, "a*": 1, "b*": 4, "C*": 4}, "sunlight_absorbed_by_an_opaque_piece_percent": 38, "daylight_through_a_10_nm_film_percent": 30, "width_of_hyperbolic_range_eV": 0.0, "absorption_of_a_small_sphere_in_water_um2_per_um3": {"400 to 700 nm": 20, "700 to 1350 nm": 5.2}, "mean_interband_ε2_from_800_to_2500_nm": 47}, "ground_state": {"method": "r²SCAN", "program": "dft", "energy_above_hull_meV_per_atom": 26, "magnetic_order": "none"}, "notes_on_the_results": {"notes": ["The free electrons' plasma energy is 3.34 eV (3.6 along a, 3.6 along b and 2.8 along c). The plasmon is given for light polarised along b, where the crystal conducts best. That polarisation's ε₁ first rises through zero at 0.46 eV, but with an ε₂ of 93 that is too damped to count as a plasmon. The lowest zero that is sharp, or has little loss, is the plasmon at 13.02 eV.", "For light polarised along b, the ε₂ of the transitions between bands is already over 1 at 0.3 eV, the lowest energy that is looked at, so no onset is given. A clear window, in which it stays under 1 just above the plasmon, is looked for only where the plasmon lies under 5 eV.", "At 633 nm, depending on the polarisation, it reflects 54% along a, 60% along b and 54% along c, a contrast of 6 points.", "The absorption of a small sphere of it in water has no strong, clear peak between 0.5 and 5 eV, but rises to 101 μm² per μm³ by 5 eV. The sphere's plasmon needs ε₁ near −3.5 and a small ε₂.", "From 0.31 eV to 0.96 eV, ε₁ is negative for one polarisation and positive for another, and that is the widest of several such stretches. But to count as hyperbolic it has to be larger in size than ε₂ in both, and no such range is 0.05 eV wide. Within that stretch it comes nearest at 0.36 eV, where ε is −33 + 117i along a, −16 + 93i along b and 21 + 66i along c.", "The remaining notes are on the crystal's structure and ground state.", "Another structure of this formula, one from Alexandria in space group P2_1/m, lies 17 meV per atom below the crystal."]}, "run_times": {"this_property": ["r²SCAN single point with independent-particle optics (4 atoms, 672 k-points, 336-point k-mesh for the optics, 68 bands, k·p interpolation between the k-points): 71 s on 4 vCPUs (Intel Xeon)."]}}